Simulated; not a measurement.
{"material": "amorphous Si₂N₂O", "defect": "interstitial Ni", "method": "These results are calculated by density functional theory, in the hybrid HSE06 unless a key names another functional. The film is modelled by 6 periodic cells, with no surface, which were chosen from 32 for a low energy, a wide gap and few dangling bonds. First the learned potential PET-MAD-S 1.6 quenched 1 from the melt at about 60 K/ps, with springs to keep hot anions from pairing; learned NEP potentials quenched 5 from the melt at about 4 K/ps and a chosen density, with springs against gas molecules, and the learned PET-MAD-S 1.6 annealed those. r²SCAN then aged each by keeping whichever of over 100 local disturbances lowered it, and r²SCAN+rVV10 relaxed it to zero stress. Plain r²SCAN then relaxed its atoms once more. Each site is a random hollow of a cell. The film only relaxes about the defect, and isn't melted or annealed with it, so an impurity that was there during growth may be bonded otherwise. The search can move the defect by a bond or more, and to another place at each charge. Our plane-wave PAW DFT code relaxed each charge at fixed volume and spin, first in r²SCAN (500 eV) from distorted starts and from the neighbouring charges' structures, and then in HSE06 (450 eV) from the best of those, at the k-point (¼, ¼, ¼), with Γ too for the band edges. Spin–orbit coupling and zero-point motion are left out. Charged cells have Kumagai and Oba's correction, and vertical levels that of Gake et al., both in our own code, with the film's dielectric constants from perturbation theory in r²SCAN, at Γ in one to three of its cells.", "known_error": "In our tests, mostly on vacancies, H and main-group guests in oxides and nitrides, a site's thermodynamic level in HSE06 moved by 0.05 eV in VASP at the same structures (root mean square), by 0.2 in a cell four times as large, and by 0.2 with 60% more starts, which moved a mean of six sites by 0.1. Most hardly moved, and a few by 1 eV or more. Those starts moved HSE06's vertical levels by 0.4 eV, and formation energies in both HSE06 and r²SCAN by 0.2, apart from two sites in Si₃N₄. Where we compared them, HSE06's gaps of such cells lay from about 1.5 eV under measured ones (SiO₂ and AlN) to about 1 over (Nb₂O₅), so whether a level near an edge is in a real film's gap isn't settled.", "check_against_measurements": "We found no measured level of an identified defect in an amorphous nitride. In HSE06, eleven vertical levels in amorphous oxides were 0.9 eV from measured absorption, photoemission and detrapping energies (root mean square), which misses our bar of 0.6, though an absorption also has the attraction that these leave out. The error in a change was 1.2 eV, against 2.1 for predicting none. HSE06's thermodynamic levels in two silicate glasses failed against redox potentials in melts: under 80% of pairs were in order, and changes were worse than predicting none. A melt compensates each charge and these cells don't, and the errors follow the defect's charge, by about 1 eV for each unit.", "definitions": "A level is the Fermi level at which two relaxed charges are equal in energy, whatever barrier lies between them. A vertical level keeps the atoms of its first charge, and has no attraction between electron and hole. Each method's edges are its own highest filled and lowest empty levels of the same cell with nothing added. They can be tail states, and they and the film's own traps can lie on the miscoordinated atoms that a fast quench leaves. U is the level at which a charge gains an electron less that at which it loses one. It is given only at sites where every carrier is on or beside the defect, and the spin on the Ni changes in both steps with no bond between anions made or broken, so its mean needn't be the difference of the mean levels. A carrier counts as spread if under about half of it lies in a sphere of 15 atoms' volume. So small a cell can't hold a shallow, hydrogen-like state. A state with no unpaired electron is spin-restricted. Each method has its own state of each charge, which is the lowest that it found, except that one with a spread carrier has to be 0.7 eV lower to count, and one with a carrier trapped elsewhere 0.5 eV. Charges that weren't tried can be lower, as the film itself can trap further carriers. A bond is any contact within 0.45 Å of the covalent radii's sum that no third atom bridges at over 80°. Formation energies have the Fermi level at the method's own valence edge, and exchange atoms with fcc Ni. They leave out what the glass itself gained, where undoing the defect shows a gain. If the Ni held all the change, its formal valence would be the charge. An atom's spin or share is that in its Voronoi cell.", "charges_tried": ["+2", "+1", "0"], "charges_left_out_as_too_large_for_the_cell": ["+4", "+3"], "site": "4 of 6", "place_angstrom": [2.0, 10.63, 4.93], "the_host_cells_atoms_by_number_of_bonds_in_r2scan": {"N": {"2": 1, "3": 42, "4": 1}, "O": {"2": 21, "3": 1}, "Si": {"4": 43, "5": 1}}, "structure_before_relaxing_made_from_the_r2scan_host": {"lattice_angstrom": [[10.914, -0.054, 0.13], [-0.053, 10.966, 0.241], [0.13, 0.241, 10.804]], "positions_angstrom": {"N1": [7.07, 7.89, 7.65], "N2": [8.35, 8.56, 3.06], "N3": [9.15, 5.31, 3.82], "N4": [4.66, 2.95, 1.29], "N5": [0.16, 7.31, 9.92], "N6": [0.18, 7.77, 3.77], "N7": [9.4, 1.36, 2.13], "N8": [4.72, 7.59, 9.45], "N9": [7.15, 4.11, 5.3], "N10": [1.96, 6.48, 0.44], "N11": [10.13, 6.5, 1.86], "N12": [2.48, 6.41, 8.42], "N13": [0.32, 10.53, 9.38], "N14": [7.04, 9.57, 5.29], "N15": [10.69, 0.41, 7.08], "N16": [4.58, 2.88, 9.33], "N17": [0.65, 8.8, 1.21], "N18": [1.11, 5.06, 3.79], "N19": [4.57, 0.67, 7.57], "N20": [6.7, 1.43, 5.86], "N21": [6.26, 9.37, 9.93], "N22": [10.74, 10.15, 3.73], "N23": [9.74, 8.45, 8.15], "N24": [2.72, 9.41, 2.91], "N25": [6.81, 4.29, 10.28], "N26": [9.08, 0.67, 4.9], "N27": [0.22, 2.04, 4.36], "N28": [8.83, 8.58, 10.92], "N29": [4.14, 2.86, 6.56], "N30": [2.09, 1.67, 8.58], "N31": [4.63, 4.91, 4.65], "N32": [6.81, 4.12, 2.55], "N33": [9.22, 5.74, 6.67], "N34": [9.28, 2.9, 6.58], "N35": [4.42, 7.42, 1.33], "N36": [1.86, 0.17, 0.3], "N37": [9.03, 4.03, 0.93], "N38": [4.16, 11.0, 5.42], "N39": [3.83, 0.69, 2.48], "N40": [4.1, 5.25, 10.42], "N41": [7.07, 0.14, 3.15], "N42": [5.15, 9.08, 3.41], "N43": [2.75, 3.19, 3.56], "N44": [4.99, 5.14, 7.8], "O45": [4.12, 9.87, 0.55], "O46": [9.26, 8.27, 5.68], "O47": [2.71, 5.19, 6.16], "O48": [7.08, 1.91, 0.96], "O49": [8.5, 10.62, 9.13], "O50": [2.2, 10.32, 7.25], "O51": [0.53, 4.55, 7.42], "O52": [0.39, 3.21, 2.02], "O53": [0.66, 7.03, 6.59], "O54": [3.16, 6.91, 3.8], "O55": [2.4, 3.08, 10.89], "O56": [7.64, 10.5, 0.95], "O57": [7.62, 6.35, 1.67], "O58": [9.33, 3.99, 8.99], "O59": [6.92, 3.19, 7.84], "O60": [5.27, 2.46, 3.88], "O61": [7.24, 6.82, 5.12], "O62": [8.61, 6.26, 9.69], "O63": [4.64, 9.01, 7.33], "O64": [10.91, 2.27, 10.65], "O65": [2.31, 8.95, 9.78], "O66": [3.49, 5.1, 2.18], "Si67": [10.14, 1.57, 5.9], "Si68": [4.92, 8.69, 10.79], "Si69": [10.18, 0.81, 3.57], "Si70": [3.12, 10.66, 1.51], "Si71": [9.83, 4.28, 7.47], "Si72": [10.1, 2.67, 1.21], "Si73": [4.06, 10.4, 3.85], "Si74": [8.49, 4.71, 10.17], "Si75": [4.24, 4.56, 6.29], "Si76": [7.34, 8.14, 6.09], "Si77": [5.95, 3.99, 4.05], "Si78": [0.45, 7.12, 0.78], "Si79": [3.76, 2.05, 8.1], "Si80": [3.02, 5.13, 3.75], "Si81": [7.46, 0.29, 4.84], "Si82": [9.49, 7.61, 9.65], "Si83": [1.08, 3.31, 3.5], "Si84": [1.27, 9.93, 10.63], "Si85": [4.96, 1.43, 6.0], "Si86": [6.85, 9.4, 3.58], "Si87": [3.91, 3.59, 10.72], "Si88": [3.82, 10.33, 7.02], "Si89": [7.53, 2.85, 6.39], "Si90": [4.01, 2.37, 2.79], "Si91": [1.83, 7.37, 9.63], "Si92": [4.12, 6.09, 8.93], "Si93": [8.19, 5.49, 5.26], "Si94": [9.91, 10.19, 8.44], "Si95": [7.82, 0.76, 1.75], "Si96": [9.74, 8.76, 4.12], "Si97": [0.96, 9.08, 2.88], "Si98": [5.79, 8.5, 8.45], "Si99": [8.3, 4.97, 2.28], "Si100": [8.69, 7.56, 1.66], "Si101": [5.88, 3.93, 8.82], "Si102": [3.5, 6.02, 0.91], "Si103": [1.57, 5.78, 7.13], "Si104": [6.31, 3.32, 1.07], "Si105": [1.55, 1.88, 10.25], "Si106": [3.93, 7.98, 2.88], "Si107": [10.0, 7.32, 6.88], "Si108": [7.79, 9.88, 10.4], "Si109": [1.26, 0.34, 7.84], "Si110": [10.73, 6.05, 3.49], "Ni111": [2.0, 10.63, 4.93]}}, "gap_in_hse06_ev": 4.78, "gap_in_r2scan_ev": 3.81, "levels": [{"charges": "+2/+1", "above_valence_edge_in_hse06_ev": 0.88, "below_conduction_edge_in_hse06_ev": 3.9, "above_valence_edge_in_r2scan_ev": 0.28}, {"charges": "+1/0", "above_valence_edge_in_hse06_ev": 3.6, "below_conduction_edge_in_hse06_ev": 1.18, "above_valence_edge_in_r2scan_ev": 2.47}], "vertical_levels": [{"from_charge": "+2", "to_charge": "+1", "above_valence_edge_in_hse06_ev": 1.87, "below_conduction_edge_in_hse06_ev": 2.91}, {"from_charge": "+1", "to_charge": "+2", "above_valence_edge_in_hse06_ev": 0.18, "below_conduction_edge_in_hse06_ev": 4.59}, {"from_charge": "0", "to_charge": "+1", "above_valence_edge_in_hse06_ev": 1.57, "below_conduction_edge_in_hse06_ev": 3.2}], "u_by_charge_in_hse06_ev": {"+1": 2.72}, "states_in_hse06": [{"charge": "+2", "unpaired_electrons": 2, "carriers": "on or beside the defect", "lowest_of_the_charges_tried_at_fermi_levels": "below 0.88 eV", "formation_energy_in_r2scan_ev": -0.26, "correction_included_in_hse06_ev": 1.45, "bonds_of_the_added_Ni": "N at 1.94, N at 2.17, N at 2.20, N at 2.38 Å", "atoms_with_most_spin": [{"atom": "Ni111", "spin": 1.68}, {"atom": "N43", "spin": 0.12, "from_the_added_atom_angstrom": 1.9, "bonds": "Si at 1.67, Si at 1.69, Ni at 1.94 Å"}], "other_minima": [{"uncorrected_energy_over_this_in_hse06_ev": 0.38, "unpaired_electrons": 0}], "unpaired_electrons_tried_in_either_method": [0, 2], "starts": {"HSE06": 3, "r²SCAN": 13}, "largest_force_ev_per_angstrom": 0.013, "relaxed_positions_of_atoms_that_moved_over_0.15_angstrom": {"N27": [0.38, 1.99, 4.48], "N29": [3.94, 2.78, 6.46], "N38": [4.01, 11.09, 5.37], "N39": [4.04, 0.62, 2.34], "N43": [2.67, 2.74, 3.46], "O54": [3.21, 7.05, 3.85], "Si80": [3.04, 5.41, 3.83], "Si90": [4.1, 2.29, 2.68], "Ni111": [2.39, 12.57, 5.26]}}, {"charge": "+1", "unpaired_electrons": 1, "carriers": "on or beside the defect", "lowest_of_the_charges_tried_at_fermi_levels": "above 0.88 eV and below 3.60 eV", "formation_energy_in_r2scan_ev": 0.02, "correction_included_in_hse06_ev": 0.45, "bonds_of_the_added_Ni": "N at 2.03, N at 2.11, N at 2.15 Å", "atoms_with_most_spin": [{"atom": "Ni111", "spin": 0.94}], "unpaired_electrons_tried_in_either_method": [1, 3], "starts": {"HSE06": 2, "r²SCAN": 14}, "largest_force_ev_per_angstrom": 0.017, "relaxed_positions_of_atoms_that_moved_over_0.15_angstrom": {"N38": [4.01, 11.07, 5.36], "N39": [4.06, 0.61, 2.32], "N43": [2.67, 2.75, 3.47], "O52": [0.29, 3.31, 2.07], "Si80": [3.03, 5.38, 3.85], "Ni111": [2.2, 12.17, 4.97]}}, {"charge": "0", "unpaired_electrons": 0, "carriers": "on or beside the defect", "lowest_of_the_charges_tried_at_fermi_levels": "above 3.60 eV", "formation_energy_in_r2scan_ev": 2.48, "bonds_of_the_added_Ni": "N at 1.90, N at 1.95, Si at 2.17 Å", "other_minima": [{"uncorrected_energy_over_this_in_hse06_ev": 0.15, "unpaired_electrons": 0}, {"uncorrected_energy_over_this_in_hse06_ev": 0.42, "unpaired_electrons": 2}], "unpaired_electrons_tried_in_either_method": [0, 2], "starts": {"HSE06": 3, "r²SCAN": 20}, "largest_force_ev_per_angstrom": 0.024, "relaxed_positions_of_atoms_that_moved_over_0.15_angstrom": {"N38": [4.04, 10.76, 5.38], "N39": [4.07, 0.59, 2.29], "N43": [2.71, 2.84, 3.53], "O45": [4.09, 9.73, 0.43], "O60": [5.36, 2.52, 3.75], "Si80": [3.02, 5.32, 3.84], "Ni111": [3.0, 12.29, 4.95]}}]}